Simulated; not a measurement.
{"material": "amorphous Ti₈₂La₁₈ oxide", "nominal_atomic_percent": {"La": 6.19, "O": 65.64, "Ti": 28.18}, "how_its_cells_were_made": "The learned potential PET-MAD-S 1.6 cooled 6 melts of about 99 atoms (starting temperature 2700 to 3200 K) at 60 to 71 K/ps, with its pressure corrected to DFT's, to 45% of their starting temperature, and then to 300 K in a few ps. VASP, in r²SCAN+rVV10 without spin, then relaxed each glass's atoms and volume at 0 K. Springs kept the hot anions from pairing. So fast a quench leaves more disorder than a real glass has, and the composition may really crystallise or unmix.", "cell": "Number 2 of 6. One cell's values scatter about the glass's.", "atoms_in_the_cell": {"La": 6, "O": 65, "Ti": 28}, "structure": {"method": "A learned potential's quench, last relaxed in r²SCAN+rVV10 by our DFT code.", "cubic_cell_side_angstrom": 10.634, "positions_angstrom": {"La": [[6.78, 9.61, 0.67], [2.3, 10.22, 5.63], [10.32, 10.44, 2.63], [6.02, 5.62, 8.44], [4.69, 3.02, 0.51], [6.62, 1.27, 7.82]], "O": [[8.68, 1.69, 3.38], [9.69, 3.55, 4.82], [0.71, 1.87, 1.92], [5.14, 2.2, 6.25], [3.2, 10.03, 9.75], [0.2, 5.85, 9.57], [6.27, 8.1, 7.56], [6.48, 9.49, 4.94], [3.84, 5.06, 9.91], [4.41, 6.81, 6.68], [4.64, 9.98, 1.5], [7.49, 3.76, 1.55], [3.69, 8.5, 4.63], [2.44, 0.22, 2.95], [10.16, 2.2, 7.1], [4.59, 4.58, 4.89], [6.67, 1.47, 0.51], [7.86, 5.63, 3.39], [1.39, 3.83, 3.34], [5.28, 5.39, 1.32], [6.68, 3.43, 9.39], [2.32, 6.04, 4.75], [6.89, 7.57, 2.05], [2.3, 7.02, 10.2], [2.31, 1.12, 7.37], [0.54, 0.62, 9.33], [8.65, 1.52, 9.2], [9.85, 3.19, 10.56], [8.34, 7.9, 5.67], [0.73, 1.4, 4.56], [2.63, 8.63, 7.8], [3.47, 7.37, 2.0], [1.35, 9.23, 1.2], [7.64, 5.87, 10.48], [6.71, 3.49, 4.12], [7.87, 1.26, 5.77], [8.65, 9.98, 7.81], [3.82, 2.82, 2.76], [0.21, 8.12, 6.86], [8.54, 6.51, 8.07], [1.84, 4.4, 0.68], [9.31, 8.07, 3.39], [9.7, 7.13, 1.03], [7.76, 9.9, 2.9], [4.58, 9.84, 6.82], [4.98, 7.66, 9.92], [6.03, 7.09, 4.56], [9.15, 10.36, 0.5], [2.87, 1.47, 0.47], [4.11, 4.26, 7.48], [8.25, 8.44, 9.63], [10.42, 6.13, 4.64], [3.19, 1.88, 4.98], [1.14, 8.63, 4.14], [9.78, 4.54, 2.3], [1.98, 3.85, 6.1], [1.5, 3.18, 8.97], [9.84, 10.16, 5.09], [5.76, 10.22, 9.19], [2.04, 5.92, 7.75], [1.06, 6.67, 2.35], [5.7, 1.18, 3.63], [0.12, 8.42, 9.57], [4.13, 2.01, 8.79], [6.93, 5.01, 6.44]], "Ti": [[3.44, 2.58, 6.92], [2.48, 7.44, 3.6], [1.89, 4.92, 9.49], [6.36, 5.24, 4.86], [8.36, 3.52, 3.28], [9.6, 9.99, 9.47], [7.18, 0.48, 4.21], [9.92, 6.36, 2.87], [7.02, 5.74, 1.57], [1.32, 7.58, 8.23], [2.16, 2.02, 3.33], [10.42, 2.23, 8.9], [0.9, 7.59, 0.67], [0.79, 4.51, 4.86], [3.3, 5.42, 6.32], [9.14, 6.76, 9.8], [3.02, 10.36, 1.19], [4.0, 6.61, 0.42], [8.05, 8.23, 7.53], [7.85, 2.67, 10.55], [2.61, 1.05, 9.26], [4.53, 9.1, 8.59], [5.13, 8.34, 5.76], [9.72, 1.72, 5.41], [7.42, 8.18, 3.79], [10.11, 8.37, 5.21], [4.86, 2.69, 4.34], [0.42, 3.55, 1.36]]}}, "density": {"method": "The volume that VASP's r²SCAN+rVV10 gave after the learned potential's quench.", "known_error": "It was 4% from the measured density (root mean square) in 45 oxide glasses and dense films.", "g_per_cm3": 4.44}, "thermal_conductivity": {"method": "Calculated by the harmonic theory of Allen and Feldman, in r²SCAN+rVV10 without spin, by our plane-wave PAW DFT code. That relaxed the cell's atoms again at its volume, to 0.003 eV/Å, and found its force constants by perturbation theory, at 500 eV and Γ. They were interpolated to 4×4×4 wavevectors, with the long-ranged forces of the Born charges. A mode's diffusivity sums its couplings to the others by the heat flux, and we gave that sum's delta function a Gaussian's standard deviation of 1.2 meV, which is four spacings of the lower half of the modes. The modes have Bose–Einstein statistics, and the structure is frozen at every temperature. Anharmonicity, the long free paths of sound waves, any electrons' heat and a film's interfaces are left out.", "known_error": "It usually reads low, and it failed its check on films. For about 55 bulk oxide glasses at room temperature, it gave a median 0.8 of the measured value, and 0.65 to 1.1 for eight in ten. About a quarter of those were measured as diffusivities, which we multiplied by our own heat capacities. For 19 oxide and nitride films the median was 0.8 too, but that range was 0.5 to 1.6, and it predicted the changes between one laboratory's films no better than assuming none. In–Zn and In–Ga–Zn oxides read 0.45 to 0.75, and no oxide of Hf or Zr could be checked. Other temperatures are nearly unchecked, and the cold values can be much lower still, as Si₃N₄'s was at 100 K.", "at_300_k_w_per_m_k": 1.0, "along_x_y_and_z_at_300_k_w_per_m_k": [1.02, 0.952, 1.04], "by_temperature_w_per_m_k": {"100 K": 0.462, "150 K": 0.668, "200 K": 0.818, "250 K": 0.926, "300 K": 1.0, "400 K": 1.1, "500 K": 1.16, "600 K": 1.19}}, "dielectric_response": {"method": "Perturbation theory in r²SCAN+rVV10 by our DFT code, on a shifted 2×2×2 mesh, with the ions' part from the harmonic modes at Γ. One soft mode can dominate that part in a cell.", "known_error": "These weren't themselves checked against measurements. In 356 oxide cells both constants were a median 2% above those of a method in VASP, whose static constant erred by about 25% against measured oxides. That one was 1.6 to 1.8 times too high for five of nine films with much La or Zr, and only 0.4 to 0.6 of the four highest measured constants, those of Nb₂O₅, SrTa₂O₆, LaLuO₃ and a bismuth borate.", "electronic_dielectric_constant": 5.15, "static_dielectric_constant": 28.6, "mean_born_charges_e": {"La": 4.55, "O": -2.62, "Ti": 5.1}}, "run_times": ["r²SCAN+rVV10 relaxation, perturbation theory with a field and Allen–Feldman sums in our DFT code (99 atoms): 595 s on 16 vCPUs (AMD EPYC)."]}